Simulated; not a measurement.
{"formula": "Ru2ZrSn", "space_group": "P4/mmm", "property": "electric field gradients and quadrupole couplings", "method": {"name": "r²SCAN", "program": "dft", "known_error": "In our tests on 74 crystals, 83 quadrupole couplings of various elements lay typically 10% from the measured ones, and within 25% four times in five, though small ones can be far off."}, "notes": ["The gradients are for atoms at rest. Vzz is the tensor's principal value of largest size. A coupling is the size of eQVzz/h, for the isotope's tabulated quadrupole moment Q (Stone, IAEA, INDC(NDS)-0833, 2021).", "Spin–orbit coupling is left out, which can move the gradients at and beside Sn. In our tests it moved some heavy elements' by next to nothing, and Bi's in Bi₂Se₃ by over half."], "caution": "Some of these results are doubtful; see the notes after them.", "structure": {"cell": {"a": 4.481, "c": 3.317}, "sites": [["Ru", "2e", 0, 0.5, 0.5], ["Zr", "1a", 0, 0, 0], ["Sn", "1c", 0.5, 0.5, 0]], "relaxed_in": "r²SCAN", "starting_structure": "a calculated one from the Open Quantum Materials Database"}, "values": {"sites": {"Ru": {"Vzz_1e21_V_per_m2": -3.35, "asymmetry": 0.67, "Vzz_axis": "at right angles to c", "isotope": "101Ru", "quadrupole_coupling_size_MHz": 37.3, "highest_NQR_line_MHz": 10.4}, "Zr": {"Vzz_1e21_V_per_m2": -2.14, "asymmetry": 0.0, "isotope": "91Zr", "quadrupole_coupling_size_MHz": 9.12, "highest_NQR_line_MHz": 2.74}, "Sn": {"Vzz_1e21_V_per_m2": 9.54, "asymmetry": 0.0}}}, "ground_state": {"method": "r²SCAN", "program": "dft", "energy_above_hull_meV_per_atom": 73, "magnetic_order": "none"}, "notes_on_the_results": {"notes": ["By Löwdin's projections, Ru's d orbitals hold 7.56 electrons, and dxy + dx²−y² − (dxz + dyz)/2 − dz² is −0.02, with z along the axis of Vzz. These counts move charge from anions to cations, so they compare only between sites with like neighbours, and to about 0.03 electron. A positive imbalance makes Vzz more positive, but uneven p orbitals, which aren't counted, often outweigh it.", "At Zr and Sn, a coarser mesh of k-points may change the gradient by up to a quarter, or by 0.04 × 10²¹ V/m² where it is small.", "The remaining notes are on the crystal's structure and ground state.", "The crystal lies 73 meV per atom above another structure of this formula, one from the Materials Project in space group Fm-3m."]}, "run_times": {"this_property": ["r²SCAN single point with electric field gradients (4 atoms, 14,904 k-points): 13 s on 16 vCPUs (AMD EPYC).", "r²SCAN single point with electric field gradients (4 atoms, 5,508 k-points): 16 s on 4 vCPUs (AMD EPYC).", "r²SCAN single point (4 atoms, 3,146 k-points): 20 s on 4 vCPUs (AMD EPYC).", "Together these used 5.9 vCPU-minutes."]}}